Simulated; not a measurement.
{"formula": "K3Sc2NpTe6", "space_group": "C2/m", "property": "band gap", "method": {"name": "HSE06, without phonons or spin–orbit coupling", "program": "dft", "known_error": "We have no test on such magnets, and in our tests on four magnetic dioxides of actinides HSE06 missed the measured gap by 0.3 eV on average."}, "notes": ["Whether the gap is direct is judged in the zone of the magnetic cell, which is twice as large as the crystal's primitive cell and folds its bands.", "Spin–orbit coupling, which is left out, splits the 5f bands of neptunium, and may change this gap markedly.", "HSE06 with spin–orbit coupling isn't set up here for magnets.", "The remaining notes are on the crystal's structure and ground state.", "A partly filled 5f shell has several states in r²SCAN, and a calculation can end in one that is up to 0.1 eV per atom above the lowest, with another gap and another ranking of the magnetic orders.", "The ground state's moments on neptunium are the spins alone, without the orbital moments that spin–orbit coupling brings. The real moments on neptunium, and their order, may be quite different, or they may vanish.", "The ground state's band edges weren't searched for again with spin–orbit coupling, so its gap with that may be too wide. The ground state's two gaps alone don't show whether spin–orbit coupling has inverted the bands.", "r²SCAN+rVV10 can choose the wrong magnetic order, or give one to a crystal that really has none."], "caution": "The crystal's structure or ground state is in some doubt; see the notes after the results.", "values": {"band_gap_eV": 1.58, "gap_type": "indirect, but nearly direct", "least_direct_gap_eV": 1.6, "band_gap_with_spin_orbit_eV": null}, "structure": {"cell": {"a": 7.586, "b": 13.162, "c": 8.472, "beta": 107.51}, "sites": [["K", "2a", 0, 0, 0], ["K", "4g", 0, 0.3391, 0], ["Sc", "4h", 0, 0.1677, 0.5], ["Np", "2d", 0, 0.5, 0.5], ["Te", "4i", 0.2172, 0, 0.7041], ["Te", "8j", 0.2442, 0.3245, 0.7062]], "relaxed_in": "r²SCAN+rVV10", "starting_structure": "a calculated one from the Alexandria database"}, "ground_state": {"method": "r²SCAN+rVV10", "program": "dft", "energy_above_hull_meV_per_atom": 0, "band_gap_eV": 0.92, "band_gap_with_spin_orbit_eV": 0.66, "magnetic_order": "antiferromagnetic"}, "notes_on_the_results": {"notes": ["The remaining notes are on the crystal's structure and ground state.", "In its magnetic order, a distortion strains the crystal by up to 0.2%, which is averaged out in the structure that is given."]}, "run_times": {"this_property": ["HSE06 single point with band energies, 2 runs (24 atoms, 12 k-points, bands at 7 k-points, spin-polarised): 50 to 53 min each on 32 vCPUs (Intel Xeon).", "PBEsol+U single point, with its SCF unconverged (24 atoms, 4 k-points, spin-polarised): 2.5 min on 4 vCPUs (Intel Xeon).", "PBEsol+U single point, 2 runs (24 atoms, 4 k-points, spin-polarised): 37 s to 13 min each on 4 vCPUs (Intel Xeon).", "PBEsol+U search for the lowest filling of the orbitals (24 atoms, 4 k-points, spin-polarised, light settings): 5.5 min on 4 vCPUs (Intel Xeon).", "HSE06 single point with band energies, with its SCF unconverged (24 atoms, 12 k-points, bands at 7 k-points, spin-polarised): 8.5 min on 32 vCPUs (Intel Xeon).", "Together these used 61 vCPU-hours."]}}